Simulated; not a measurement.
{"title": "HF breaking the Si–N back bond of (*N)₃SiF, with a neighbouring group of the surface as the proton's relay, on amorphous Si₃N₄ with 4.3 NH₂ and 4.3 NH per nm², at site 1", "sort": "cleavage of a back bond", "process": "chemical etching, by neutral molecules or atoms in a vacuum, with no ions, light or solvent", "equation": "(*N)₃SiF + HF(g) → (*N)₂SiF₂ + *NH", "notation": "A star marks an atom that is bound to the rest of the solid, a dot a dangling bond, and (g) one molecule or atom in the gas.", "surface": "amorphous Si₃N₄ with 4.3 NH₂ and 4.3 NH per nm². On the reacting Si atom, F took the place of NH₂. The values are those of this slab's site 1 alone, and a glass's other sites can differ widely, even with the same formula.", "molecules": ["HF, hydrogen fluoride"], "series": [{"series": "A molecule breaks one of a surface atom's bonds (the etchant: HF; the surface: amorphous Si₃N₄ with 4.3 NH₂ and 4.3 NH per nm²; the site: 1; the bond: to *N (a back bond); the atom's end groups: F; the atom's bonds to the solid: 3)", "what_changes": "the proton's relay", "here": "a group of the surface"}, {"series": "A molecule breaks one of a surface atom's bonds (the etchant: HF; the proton's relay: a group of the surface; the surface: amorphous Si₃N₄ with 4.3 NH₂ and 4.3 NH per nm²; the site: 1; the bond: to *N (a back bond); the atom's bonds to the solid: 3)", "what_changes": "the atom's end groups", "here": "F"}, {"series": "A molecule breaks one of a surface atom's bonds (the etchant: HF; the proton's relay: a group of the surface; the atom's end groups: F; the atom's bonds to the solid: 3; the kind of bond: one to the solid)", "what_changes": "the surface and its site, and where an atom has unlike bonds the one that breaks", "here": "amorphous Si₃N₄ with 4.3 NH₂ and 4.3 NH per nm²; site 1; (*N)₃SiF; bond to *N (a back bond)"}, {"series": "A molecule breaks one of a surface atom's bonds (the etchant: HF; the proton's relay: a group of the surface; the surface: amorphous Si₃N₄ with 4.3 NH₂ and 4.3 NH per nm²; the site: 1; the atom's end groups at first: F; the kind of bond: one to the solid; the earlier steps' gas: HF)", "what_changes": "the number of earlier steps on that atom", "here": "0, (*N)₃SiF, bond to *N (a back bond)"}], "method": {"slab": "The slab was cut from a glass that learned NEP potentials quenched from the melt, and that r²SCAN+rVV10 relaxed to zero stress. Its lower part is held, and the cut bonds there are capped with H. The learned PET-MAD-S 1.6 annealed both the glass and the slab's top, and r²SCAN+rVV10 then chose among several forms. For this record DFT relaxed all but the 39 held atoms of the slab's 103 (Si₃₁N₄₅H₂₆F), in a periodic cell of 10.73 by 10.87 Å at 87° (1.16 nm²) that is 22.5 Å high. The cell's sides and the held atoms' places were set beforehand, with our DFT code, another plane-wave PAW code.", "dft": "Plane-wave PAW DFT in VASP 6.6.1, with a cutoff of 500 eV, the Γ point alone, Gaussian smearing of 0.01 eV and a dipole correction. Each gas is one molecule in a box, at the same cutoff. The PAW datasets are VASP's F_GW_new, H_GW, N_GW_new and Si, whose projectors are applied in real space on slabs. Structures were converged on r²SCAN+rVV10's own forces, to 0.03 eV/Å unless a doubt says otherwise, by our optimiser, in which a learned potential only chooses the next point. Each energy is then a single point from a fresh start, with its total moment held at a whole number. Where a closed shell on a slab had orbitals that polarise easily, or a narrow gap, a start with opposed moments was tried too, and a triplet if that won, if the gap was narrow or, in r²SCAN+rVV10, if one atom had filled and empty levels close together. A molecule with a small gap was tried at other total moments. Other methods began from r²SCAN+rVV10's moments, and on a slab kept an open shell's total. The lowest state is given, and that search can miss a lower one. The values in HSE06-D3(BJ), rev-vdW-DF2 and RPBE are such single points on r²SCAN+rVV10's structures, and not those methods' own minima or saddles. RPBE has no dispersion term, so can put a state that dispersion binds, as it does a large adsorbed molecule, far too high. Short launches in RPBE start each run, seed its spins, and print the charges of r²SCAN+rVV10's orbitals, which they then hold still. Their energies and forces, of which VASP can warn, aren't used. HSE06's exact exchange is on VASP's coarser grid (PRECFOCK = Fast), which by an estimate puts about 1% of such cases off by 0.02 to 0.05 eV, or over 10% of a small value.", "search": "Paths were searched with the potential PET-MAD (PET-MAD-S 1.6, learned from r²SCAN without spin), with D3(BJ) added. From 7 choices of reacting atoms it relaxed 174 poses with the bonds half made, tried to climb from 26 of them to saddles, and drove the bonds from 16 other starts, and found 33 paths, repeats included. 5 of the lowest paths were then tried in DFT. The record gives one that runs downhill from the gas if there is one, and otherwise the lowest, preferring those without side reactions. Each saddle has a negative curvature in DFT, and was followed down on both sides. A lower path, or another reaction altogether, may exist. Any barrier between the gas and the path's start wasn't searched for in DFT. Beside those counts, a second search from 36 new starts, with another learned potential, offered DFT two further paths. The lowest product was also sought by a second search, from new starts. Paths were only sought at the bonds that have a relay nearby, but products at any of the site's like bonds. Adsorbed forms were then sought again, by 114 relaxations on PET-MAD, this time also keeping those in which a proton passes to a base. Some began on the nearby NH₂ groups, which was only tried for hydrogen halides. DFT relaxed 2 of the new forms.", "zero_point_terms": "They are harmonic, from the vibrations of 12 atoms at and around the reacting bonds, with all the others held. DFT's are from central differences of 0.03 Å, which soften the turning of an X–H, so that a free H₂'s or HF's reads up to about 200i cm⁻¹. "}, "known_errors": ["Where 17 saddles from the same search were set against experiments, mostly for small molecules on silicon and metals, r²SCAN+rVV10's energy from the gas was off by 0.38 eV on average (70% of their mean size), and too low in 16. Against seven measured activation energies of eliminations from silanes, halodisilanes and germanes in the gas, r²SCAN+rVV10 with zero-point terms was off by 0.18 eV on average (8%), and missed our mark on the changes between like reactions (0.28 eV off, or about 100% of their mean size). On those molecules ωB97M-V (7%) and CCSD(T) (5%) met our marks. The highest step of one atom's removal didn't predict the measured activation energies of eight whole etches of Si and SiO₂, and missed our mark. Three of those, all by halogens or their atoms, had a stage for which no path to a stable product was found, and the other five were off by 0.8 eV on average (about 80%). These checks, and any counts of repeated searches, are from calculations in our DFT code, another code. The quickest 26 of 28 steps that were searched afresh in both codes had the same sort of outcome, though in one a search found only a part of the path. Their r²SCAN+rVV10 barriers and other energies differed by a mean 0.018 eV (under 2%), and by at most 0.05 eV but for two reaction energies (0.13 and 0.28 eV), whose searches probably found different products. The other 2 weren't compared.", "In a random 44 steps with a whole barrier, a harder search from another seed moved that by a mean 0.04 eV (3%), and lowered no highest saddle by over 0.05 eV, but in two it found only a barrier 0.3 or 0.5 eV (5 or 48%) higher. Of eight with a partial or stray path, it lowered one by 1.05 eV (75% of those barriers' mean). Of 11 with no barrier, it gave a saddle in one. ", "Energies are electronic ones, extrapolated to no smearing, with no zero-point, thermal or entropy terms and no spin–orbit coupling. They hold for this slab and coverage, and the slab's size wasn't varied for this case.", "A lower adsorbed form may still lie nearby. "], "doubts": ["This is one patch of 1.2 nm² of one glass, whose sites differ from each other and from other patches'. Its top has tetrahedra that share an edge, which may be unusually reactive.", "Some of these results are doubtful; see the notes after them."], "reacting_bonds": {"mechanism_searched": "The reacting Si atom gains F, and the N atom from which it parts gains H. The proton goes by way of a neighbouring group of the surface, which takes it and gives up one of its own.", "site_and_mechanism": "by a relay", "bonds_to_form": ["Si71–F104", "N91–H105", "N58–H92"], "bonds_to_break": ["F104–H105", "N91–H92", "Si71–N58"]}, "outcome": "Three saddles were found on the path.", "values": [{"quantity": "barrier", "definition": "The energy of saddle 1 less that of the adsorbed complex. It's the path's largest rise from a minimum to a later saddle. The path itself starts 0.59 eV above the latter, and no barrier between those two was calculated.", "eV": {"r²SCAN+rVV10": 1.48, "HSE06-D3(BJ)": 1.59, "rev-vdW-DF2": 1.44, "RPBE": 1.6}, "agreement": "The slab's 3 methods with dispersion span 0.15 eV, or 10% of r²SCAN+rVV10's value.", "zero_point_term_to_add_eV": {"r²SCAN+rVV10": -0.02}}, {"quantity": "saddle's energy from the gas", "definition": "The energy of saddle 1 less that of the reactants apart. It's negative where the saddle lies below the gas's level.", "eV": {"r²SCAN+rVV10": 0.62, "HSE06-D3(BJ)": 0.81, "rev-vdW-DF2": 0.63, "RPBE": 1.12}, "agreement": "The slab's 3 methods with dispersion agree on the sign, and span 0.19 eV, or 31% of r²SCAN+rVV10's value. RPBE, without dispersion, has the same sign as r²SCAN+rVV10.", "zero_point_term_to_add_eV": {"r²SCAN+rVV10": 0.04}}, {"quantity": "reverse barrier", "definition": "The energy of saddle 1 less that of the path's end. It's the largest such rise on the way back from the path's end.", "eV": {"r²SCAN+rVV10": 2.7, "HSE06-D3(BJ)": 2.74, "rev-vdW-DF2": 2.46, "RPBE": 2.69}, "agreement": "The slab's 3 methods with dispersion span 0.28 eV, or 10% of r²SCAN+rVV10's value.", "zero_point_term_to_add_eV": {"r²SCAN+rVV10": -0.1}}, {"quantity": "adsorption energy", "definition": "The energy of the adsorbed complex less that of the reactants apart. It's negative where the gas binds, before it reacts. Only places near the reacting sites were searched.", "eV": {"r²SCAN+rVV10": -0.86, "HSE06-D3(BJ)": -0.78, "rev-vdW-DF2": -0.81, "RPBE": -0.48}, "agreement": "The slab's 3 methods with dispersion agree on the sign, and span 0.08 eV, or 9% of r²SCAN+rVV10's value. RPBE, without dispersion, has the same sign as r²SCAN+rVV10.", "zero_point_term_to_add_eV": {"r²SCAN+rVV10": 0.06}}, {"quantity": "reaction energy", "definition": "The energy of the path's end less that of the reactants apart. It's negative where the step releases energy. The product is the minimum in which this path ends, and may not be the lowest.", "eV": {"r²SCAN+rVV10": -2.08, "HSE06-D3(BJ)": -1.93, "rev-vdW-DF2": -1.84, "RPBE": -1.58}, "agreement": "The slab's 3 methods with dispersion agree on the sign, and span 0.24 eV, or 12% of r²SCAN+rVV10's value. RPBE, without dispersion, has the same sign as r²SCAN+rVV10.", "zero_point_term_to_add_eV": {"r²SCAN+rVV10": 0.13}}], "rate_constants": {"about": "log₁₀ of rates in s⁻¹ over one saddle at one site, by harmonic transition-state theory. Each takes its method's energies, and r²SCAN+rVV10's quantum vibrations of the atoms that the zero-point terms cover, with those under 50 cm⁻¹ raised to that. The spread is that of the methods with dispersion. It isn't the whole error, since tunnelling, other paths, anharmonic motion and the other atoms' entropy are left out. None is given where a barrier is too low for the theory, or from a molecule that the method binds by under 3kT. They haven't been checked against measurements, and aren't rates of growth or etching.", "tables": [{"of": "From the gas over saddle 1. It's for a free site and an ideal gas at 1 Torr, and holds while adsorbed molecules mostly desorb again. None is given where they would mostly fill the site.", "rates": [{"celsius": 250, "log10_per_second": {"r²SCAN+rVV10": -3.9, "HSE06-D3(BJ)": -5.8, "rev-vdW-DF2": -4.0, "RPBE": -8.7}, "spread_in_decades": 1.9}, {"celsius": 600, "log10_per_second": {"r²SCAN+rVV10": -1.5, "HSE06-D3(BJ)": -2.6, "rev-vdW-DF2": -1.6, "RPBE": -4.4}, "spread_in_decades": 1.1}]}, {"of": "From the adsorbed complex over saddle 1. The molecule can desorb instead, so this doesn't rank gases by how readily they react.", "rates": [{"celsius": 25, "log10_per_second": {"r²SCAN+rVV10": -12.6, "HSE06-D3(BJ)": -14.4, "rev-vdW-DF2": -11.8, "RPBE": -14.5}, "spread_in_decades": 2.6}, {"celsius": 250, "log10_per_second": {"r²SCAN+rVV10": -2.1, "HSE06-D3(BJ)": -3.2, "rev-vdW-DF2": -1.7, "RPBE": -3.2}, "spread_in_decades": 1.5}, {"celsius": 600, "log10_per_second": {"r²SCAN+rVV10": 3.5, "HSE06-D3(BJ)": 2.8, "rev-vdW-DF2": 3.7, "RPBE": 2.8}, "spread_in_decades": 0.9}]}, {"of": "Backwards from the path's end over saddle 1.", "rates": [{"celsius": 25, "log10_per_second": {"r²SCAN+rVV10": -31.7, "HSE06-D3(BJ)": -32.3, "rev-vdW-DF2": -27.7, "RPBE": -31.6}, "spread_in_decades": 4.6}, {"celsius": 250, "log10_per_second": {"r²SCAN+rVV10": -12.8, "HSE06-D3(BJ)": -13.1, "rev-vdW-DF2": -10.5, "RPBE": -12.7}, "spread_in_decades": 2.6}, {"celsius": 600, "log10_per_second": {"r²SCAN+rVV10": -2.7, "HSE06-D3(BJ)": -3.0, "rev-vdW-DF2": -1.4, "RPBE": -2.7}, "spread_in_decades": 1.6}]}]}, "notes": ["Where two minima follow each other on the path, the saddle between them wasn't located. They can differ in conformation or in bonding.", "A separate search over sites and conformers found no product of this equation alone that lies more than 0.05 eV below this path's."], "states": {"about": "All of these are r²SCAN+rVV10's, unless a key names another method. An atom's number is its place in the cell, and a bonded neighbour is any atom within about 1.3 times the sum of the covalent radii, which at a saddle can be a mere contact. Energies count from the surface before the step, with any arriving gas far away. An imaginary wavenumber is from DFT's curvature along a direction that the optimiser's model gave, so its size is roughly a lower limit. Stiff vibrations are the harmonic ones above 1300 cm⁻¹, of the atoms around the reacting bonds alone. A slab's gap and edges are those of the whole thin slab at its k-points, surface states and underside included, so they aren't the material's own. Where a molecule has no bound empty level, its LUMO is a state of its box. The dipole is the whole cell's, and is positive where its positive end is on top. Bader's charges are from VASP's smooth valence density, in basins that critic2 found, and in tests lay up to 0.23 e from those of our DFT code (about 6% of Si's, and 10% of H's). ", "in_order": [{"state": "the surface before the step", "is": "a minimum", "lengths_Å": {"N58–H92": 2.97, "N91–H92": 1.02, "Si71–N58": 1.78}, "stiff_vibrations_per_cm": [1575, 3412, 3522], "bonded_neighbours_Å": {"N58": "Si41 1.75, Si61 1.76, Si71 1.78", "Si71": "F103 1.60, N66 1.73, N70 1.76, N58 1.78", "N91": "H92 1.02, H93 1.02, Si61 1.74", "H92": "N91 1.02"}, "bader_charges_e": {"N58": -2.3, "Si71": 3.12, "N91": -1.64, "H92": 0.43}, "gap_eV": {"r²SCAN+rVV10": 3.88, "HSE06-D3(BJ)": 4.57}, "band_edges_from_the_vacuum_eV": {"r²SCAN+rVV10": {"highest_filled": -4.91, "lowest_empty": -1.03}, "HSE06-D3(BJ)": {"highest_filled": -5.57, "lowest_empty": -1.0}}, "dipole_e_Å": 0.23}, {"state": "the arriving gas", "is": "a molecule of HF", "lengths_Å": {"F104–H105": 0.92}, "stiff_vibrations_per_cm": [4055], "bonded_neighbours_Å": {"F104": "H105 0.92", "H105": "F104 0.92"}, "bader_charges_e": {"F104": -0.77, "H105": 0.77}, "homo_lumo_gap_eV": {"r²SCAN+rVV10": 9.72, "HSE06-D3(BJ)": 10.73}}, {"state": "the adsorbed complex", "is": "a minimum off the path, the lowest that was found with the gas whole, which may lie at another site", "energy_eV": -0.86, "lengths_Å": {"F104–H105": 1.0, "H105–N97": 1.56, "H105–Si63": 2.68}, "stiff_vibrations_per_cm": [1581, 2489, 3477, 3559], "bonded_neighbours_Å": {"Si63": "N66 1.74, N53 1.74, N45 1.75, N97 1.77", "N97": "H98 1.02, H99 1.02, Si63 1.77", "F104": "H105 1.00", "H105": "F104 1.00"}, "bader_charges_e": {"Si63": 3.08, "N97": -1.59, "F104": -0.83, "H105": 0.72, "sum over the atoms from the gas": -0.11}, "gap_eV": {"r²SCAN+rVV10": 3.94, "HSE06-D3(BJ)": 4.71}, "dipole_e_Å": 0.07}, {"state": "the path's start", "is": "a minimum", "energy_eV": -0.28, "lengths_Å": {"Si71–F104": 3.79, "N91–H105": 1.62, "N58–H92": 3.6, "F104–H105": 0.99, "N91–H92": 1.01, "Si71–N58": 1.78}}, {"state": "saddle 1", "is": "a saddle", "energy_eV": 0.62, "lengths_Å": {"Si71–F104": 2.2, "N91–H105": 1.24, "N58–H92": 3.45, "F104–H105": 1.23, "N91–H92": 1.03, "Si71–N58": 1.82}, "angles_deg": {"H105–F104–Si71": 89, "N58–Si71–F104": 76, "F104–H105–N91": 170, "H92–N91–H105": 110, "N91–H92–N58": 32, "Si71–N58–H92": 97}, "imaginary_wavenumber_per_cm": 447, "stiff_vibrations_per_cm": [1474, 1583, 1652, 3243, 3466], "bonded_neighbours_Å": {"N58": "Si61 1.72, Si41 1.72, Si71 1.82", "Si71": "F103 1.62, F104 2.20, N70 1.78, N66 1.79, N58 1.82", "N91": "H93 1.02, H92 1.03, H105 1.24, Si61 1.82", "H92": "N91 1.03", "F104": "H105 1.23, Si71 2.20", "H105": "F104 1.23, N91 1.24"}, "bader_charges_e": {"N58": -2.28, "Si71": 3.12, "N91": -1.61, "H92": 0.52, "F104": -0.79, "H105": 0.61, "sum over the atoms from the gas": -0.18}, "gap_eV": {"r²SCAN+rVV10": 3.73, "HSE06-D3(BJ)": 4.48}, "dipole_e_Å": 0.11}, {"state": "intermediate 1", "is": "a minimum", "energy_eV": 0.05, "lengths_Å": {"Si71–F104": 1.69, "N91–H105": 1.03, "N58–H92": 3.49, "F104–H105": 2.01, "N91–H92": 1.05, "Si71–N58": 1.89}}, {"state": "saddle 2", "is": "a saddle", "energy_eV": 0.11, "lengths_Å": {"Si71–F104": 1.67, "N91–H105": 1.03, "N58–H92": 3.48, "F104–H105": 1.85, "N91–H92": 1.04, "Si71–N58": 2.07}, "angles_deg": {"H105–F104–Si71": 102, "N58–Si71–F104": 81, "F104–H105–N91": 151, "H92–N91–H105": 108, "N91–H92–N58": 34, "Si71–N58–H92": 98}, "stiff_vibrations_per_cm": [1375, 1604, 1662, 2988, 3230, 3376], "bonded_neighbours_Å": {"N58": "Si61 1.68, Si41 1.70, Si71 2.07", "Si71": "F103 1.66, F104 1.67, N70 1.78, N66 1.84, N58 2.07", "N91": "H93 1.02, H105 1.03, H92 1.04, Si61 1.88", "H92": "N91 1.04", "F104": "Si71 1.67", "H105": "N91 1.03"}, "bader_charges_e": {"N58": -2.24, "Si71": 3.14, "N91": -1.56, "H92": 0.55, "F104": -0.86, "H105": 0.55, "sum over the atoms from the gas": -0.31}, "gap_eV": {"r²SCAN+rVV10": 3.55, "HSE06-D3(BJ)": 4.28}, "dipole_e_Å": 0.2}, {"state": "intermediate 2", "is": "a minimum", "energy_eV": -0.68, "lengths_Å": {"Si71–F104": 1.59, "N91–H105": 1.02, "N58–H92": 3.37, "F104–H105": 2.06, "N91–H92": 1.04, "Si71–N58": 3.29}}, {"state": "intermediate 3", "is": "a minimum", "energy_eV": -0.68, "lengths_Å": {"Si71–F104": 1.59, "N91–H105": 1.02, "N58–H92": 2.39, "F104–H105": 2.92, "N91–H92": 1.02, "Si71–N58": 3.29}}, {"state": "saddle 3", "is": "a saddle", "energy_eV": -0.1, "lengths_Å": {"Si71–F104": 1.58, "N91–H105": 1.02, "N58–H92": 1.41, "F104–H105": 2.47, "N91–H92": 1.27, "Si71–N58": 3.33}, "angles_deg": {"H105–F104–Si71": 123, "N58–Si71–F104": 65, "F104–H105–N91": 100, "H92–N91–H105": 110, "N91–H92–N58": 128, "Si71–N58–H92": 75}, "imaginary_wavenumber_per_cm": 1487, "stiff_vibrations_per_cm": [1396, 1540, 1862, 3383, 3490], "bonded_neighbours_Å": {"N58": "Si61 1.66, Si41 1.66", "Si71": "F104 1.58, F103 1.61, N70 1.71, N66 1.73", "N91": "H105 1.02, H93 1.02, H92 1.27, Si61 1.83", "H92": "N91 1.27, Si61 1.85", "F104": "Si71 1.58", "H105": "N91 1.02"}, "bader_charges_e": {"N58": -2.14, "Si71": 3.19, "N91": -1.58, "H92": 0.51, "F104": -0.85, "H105": 0.46, "sum over the atoms from the gas": -0.4}, "gap_eV": {"r²SCAN+rVV10": 3.69, "HSE06-D3(BJ)": 4.37}, "dipole_e_Å": 0.25, "other_bonds_since_the_reactants": "Si61–H92 formed"}, {"state": "the path's end", "is": "a minimum", "energy_eV": -2.08, "lengths_Å": {"Si71–F104": 1.59, "N91–H105": 1.02, "N58–H92": 1.01, "F104–H105": 2.65, "N91–H92": 2.73, "Si71–N58": 3.27}, "stiff_vibrations_per_cm": [1577, 3413, 3514, 3528], "bonded_neighbours_Å": {"N58": "H92 1.01, Si61 1.71, Si41 1.71", "Si71": "F104 1.59, F103 1.60, N70 1.72, N66 1.73", "N91": "H93 1.01, H105 1.02, Si61 1.74", "H92": "N58 1.01", "F104": "Si71 1.59", "H105": "N91 1.02"}, "bader_charges_e": {"N58": -1.99, "Si71": 3.19, "N91": -1.65, "H92": 0.45, "F104": -0.86, "H105": 0.46, "sum over the atoms from the gas": -0.39}, "gap_eV": {"r²SCAN+rVV10": 3.91, "HSE06-D3(BJ)": 4.6}, "dipole_e_Å": 0.17}]}, "structures": {"about": "Positions in Å of the reacting groups and the atoms that hold them, with the vacuum along +z. The minima and saddles are r²SCAN+rVV10's. The slab is periodic in its plane, so two bonded atoms may be printed a cell apart.", "the path's start": "Si41 10.52 0.25 10.88; N58 10.50 1.35 12.25; Si61 9.45 2.76 12.28; N66 12.95 2.71 12.58; N70 13.07 -0.01 13.31; Si71 12.01 1.39 13.19; N91 9.13 2.96 13.99; H92 8.20 3.18 14.32; H93 9.85 3.49 14.48; F103 11.59 1.78 14.68; F104 8.89 0.67 15.21; H105 9.10 1.52 14.75", "saddle 1": "Si41 10.54 0.25 10.88; N58 10.53 1.41 12.15; Si61 9.45 2.75 12.21; N66 12.91 2.68 12.51; N70 13.03 -0.01 13.37; Si71 11.94 1.39 13.30; N91 9.19 2.71 14.02; H92 8.21 2.76 14.33; H93 9.73 3.42 14.50; F103 11.89 2.22 14.69; F104 10.29 0.56 14.49; H105 9.67 1.62 14.34", "saddle 2": "Si41 10.54 0.28 10.91; N58 10.48 1.40 12.19; Si61 9.46 2.74 12.14; N66 12.87 2.66 12.52; N70 13.12 -0.06 13.38; Si71 12.06 1.36 13.53; N91 9.18 2.90 13.99; H92 8.17 2.98 14.25; H93 9.75 3.66 14.38; F103 12.55 2.18 14.88; F104 10.86 0.72 14.50; H105 9.54 2.01 14.38", "saddle 3": "Si41 10.49 0.30 10.92; N58 10.17 1.38 12.15; Si61 9.37 2.84 12.11; N66 13.06 2.68 12.65; N70 13.38 -0.11 13.43; Si71 13.00 1.49 13.90; N91 9.24 2.71 13.93; H92 9.78 1.65 13.47; H93 8.34 2.63 14.40; F103 14.13 1.93 14.96; F104 11.68 1.55 14.77; H105 9.92 3.25 14.46", "the path's end": "Si41 10.50 0.29 10.88; N58 10.20 1.40 12.15; Si61 9.35 2.87 12.26; N66 13.06 2.67 12.64; N70 13.36 -0.12 13.44; Si71 12.96 1.48 13.90; N91 9.06 3.26 13.92; H92 10.15 0.92 13.04; H93 8.69 2.51 14.49; F103 14.02 1.92 15.02; F104 11.58 1.52 14.67; H105 9.93 3.57 14.35"}, "notes_on_the_results": {"doubts": ["The path's start lies 0.59 eV above the adsorbed complex. No path up to it was converged, so a higher saddle may lie there."]}, "run_times": ["r²SCAN+rVV10 relaxation in VASP, with the learned potential PET-MAD choosing the steps (103 atoms): 862 s on 16 vCPUs (AMD EPYC).", "r²SCAN+rVV10 single point in VASP, after a rough start in RPBE, 22 runs (103 to 105 atoms): 169 to 339 s each on 32 vCPUs (AMD EPYC, Intel Xeon).", "search for the lowest product with the learned potential PET-MAD and D3(BJ), 2 runs (105 atoms): 540 to 610 s each on 16 vCPUs (AMD EPYC).", "search for the step's paths with the learned potential PET-MAD and D3(BJ) (105 atoms): 6,450 s on 16 vCPUs (AMD EPYC).", "starts for a second search with the learned potential PET-MAD and D3(BJ) (105 atoms): 373 s on 8 vCPUs (AMD EPYC).", "searches for saddles and their ends with a learned potential, and not DFT (105 atoms): 154 s on one shared H100.", "single points on a second search's paths with the learned potential PET-MAD and D3(BJ) (105 atoms): 359 s on 4 vCPUs (AMD EPYC).", "r²SCAN+rVV10 relaxation in VASP, with the learned potential PET-MAD choosing the steps, 13 runs (103 to 105 atoms): 172 to 584 s each on 32 vCPUs (AMD EPYC, Intel Xeon).", "r²SCAN+rVV10 relaxation of a molecule in VASP, with the learned potential PET-MAD choosing the steps (2 atoms): 112 s on 8 vCPUs (AMD EPYC).", "r²SCAN+rVV10 single point of a molecule in VASP, after a rough start in RPBE (2 atoms): 94 s on 8 vCPUs (AMD EPYC).", "r²SCAN+rVV10 search for saddles and their ends in VASP, with the learned potential PET-MAD choosing the steps (105 atoms): 5,955 s on 32 vCPUs (AMD EPYC).", "first guesses at the step's saddles with the learned potential PET-MAD and D3(BJ) (105 atoms): 280 s on 16 vCPUs (AMD EPYC).", "relaxations with a learned potential, and not DFT (105 atoms): 45 s on one shared H100.", "checks of the proposed structures with the learned potential PET-MAD and D3(BJ) (105 atoms): 42 s on 8 vCPUs (AMD EPYC).", "rev-vdW-DF2 single point of a molecule in VASP, after a rough start in RPBE (2 atoms): 34 s on 8 vCPUs (AMD EPYC).", "RPBE single point of a molecule in VASP, after a rough start in RPBE (2 atoms): 20 s on 8 vCPUs (AMD EPYC).", "HSE06-D3(BJ) single point of a molecule in VASP, after a rough start in RPBE (2 atoms): 30 s on 8 vCPUs (AMD EPYC).", "rev-vdW-DF2 single point in VASP, after a rough start in RPBE, 6 runs (103 to 105 atoms): 122 to 163 s each on 16 vCPUs (AMD EPYC, Intel Xeon).", "RPBE single point in VASP, after a rough start in RPBE, 6 runs (103 to 105 atoms): 74 to 139 s each on 16 vCPUs (AMD EPYC, Intel Xeon).", "HSE06-D3(BJ) single point in VASP, after a rough start in RPBE, 6 runs (103 to 105 atoms): 139 to 256 s each on 32 vCPUs (AMD EPYC, Intel Xeon).", "r²SCAN+rVV10 force constants by finite differences in VASP, 6 runs (103 to 105 atoms): 2,942 to 3,630 s each on 32 vCPUs (AMD EPYC, Intel Xeon).", "r²SCAN+rVV10 force constants by finite differences in VASP (2 atoms): 263 s on 8 vCPUs (AMD EPYC).", "search for adsorbed complexes with the learned potential PET-MAD and D3(BJ) (105 atoms): 896 s on 16 vCPUs (AMD EPYC)."]}